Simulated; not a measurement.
{"formula": "BaSrCaAu2", "space_group": "C2/m", "property": "optical response and colour of a metal", "method": {"name": "r²SCAN", "program": "dft", "known_error": "In our tests on 21 metals, its reflectance near 633 nm missed the measured one by 4 percentage points in the median, but by 19 to 28 in copper, TiN and AuAl₂, and in an earlier test by 38 in VN."}, "notes": ["The spectrum is that of independent particles, without local fields or spin–orbit coupling. The free electrons' damping isn't calculated, but taken as 0.1 eV. The transitions between bands are smeared by 0.1 eV, and their lifetimes, which would smooth peaks and dips, are left out.", "A reflectance is a flat surface's at normal incidence, and the colour is that of its mirror reflection in daylight. They and ε are means over polarisations. The film is free-standing and has that mean ε, and the sunlight is AM1.5G. The sphere is far smaller than the wavelength, and a value for a range is a mean over photon energy.", "r²SCAN puts the filled d bands of Au too high, so any transitions from them begin too low, in a true metal by some tenths of an eV.", "The lowest plasmon is taken as the first energy at which ε₁ rises through zero with an ε₂ under 2, or under 5 if that zero is sharp. The strongest peak of energy loss can lie far higher."], "values": {"unscreened_plasma_energy_of_free_electrons_eV": 2.35, "least_unscreened_plasma_energy_over_polarisations_eV": 2.13, "polarisation_of_plasmon_and_onset": "in the direction in which the crystal conducts best", "lowest_plasmon_eV": 3.0, "interband_onset_eV": null, "width_of_clear_window_above_plasmon_eV": 0.0, "reflectance_percent": {"450 nm": 60, "550 nm": 67, "633 nm": 68, "650 nm": 68}, "permittivity_at_633_nm": {"ε1": -9.1, "ε2": 8.3}, "interband_ε2": {"0.5 eV": 64, "0.75 eV": 40, "1 eV": 31, "1.25 eV": 25, "1.5 eV": 18, "2 eV": 7.7, "3 eV": 1.6, "5 eV": 4.2}, "plasmonic_quality_−ε1/ε2_at_633_nm": 1.1, "colour_CIELAB": {"L*": 86, "a*": -5, "b*": 8, "C*": 9}, "sunlight_absorbed_by_an_opaque_piece_percent": 36, "daylight_through_a_10_nm_film_percent": 52, "width_of_hyperbolic_range_eV": 0.0, "absorption_of_a_small_sphere_in_water_um2_per_um3": {"400 to 700 nm": 58, "700 to 1350 nm": 6.2}, "mean_interband_ε2_from_800_to_2500_nm": 33}, "structure": {"cell": {"a": 16.214, "b": 4.794, "c": 12.012, "beta": 129.93}, "sites": [["Ba", "4i", 0.0471, 0, 0.2294], ["Sr", "4i", 0.2626, 0, 0.8701], ["Ca", "4i", 0.3728, 0, 0.4563], ["Au", "4i", 0.2585, 0, 0.5898], ["Au", "4i", 0.4026, 0, 0.2301]], "relaxed_in": "r²SCAN", "starting_structure": "a calculated one from the Alexandria database"}, "ground_state": {"method": "r²SCAN", "program": "dft", "energy_above_hull_meV_per_atom": 33, "magnetic_order": "none"}, "notes_on_the_results": {"notes": ["The free electrons' plasma energy is 2.35 eV (2.6 along b, 2.4 at 15° from c and 2.1 at 25° from a). The plasmon is given for light polarised in the direction in which the crystal conducts best. With the transitions between bands, the lowest plasmon lies at 3.00 eV, where that polarisation's ε₁ rises through zero and ε₂, with the free electrons' part, is 1.5.", "Up to 8 eV, the mean ε₂ of the transitions between bands has a local peak of 5.3 at 5.4 eV. For light polarised in the direction in which the crystal conducts best, the ε₂ of the transitions between bands is already over 1 at 0.3 eV, the lowest energy that is looked at, so no onset is given. It is over 1 at the plasmon, so no clear window, in which it would stay under 1, opens there.", "At 633 nm, depending on the polarisation, the reflectance runs from 64 to 71%, a contrast of 7 points.", "Between 0.5 and 5 eV, a small sphere of it in water absorbs with its most prominent peak at 2.70 eV, where its cross-section for each volume is 139 μm² per μm³ and ε is −3.1 + 1.6i for the polarisation that absorbs most. The sphere's plasmon needs ε₁ near −3.5 and a small ε₂.", "From 3.00 eV to 3.41 eV, ε₁ is negative for one polarisation and positive for another, and that is the widest of several such stretches. But to count as hyperbolic it has to be larger in size than ε₂ in both, and no such range is 0.05 eV wide. Within that stretch it comes nearest at 3.12 eV, where ε is −0.79 + 1.7i at 10° from a and 1.0 + 2.3i along b."]}, "run_times": {"this_property": ["r²SCAN single point with independent-particle optics (10 atoms, 180 k-points, 90-point k-mesh for the optics, 194 bands, k·p interpolation between the k-points): 68 s on 16 vCPUs (AMD EPYC)."]}}